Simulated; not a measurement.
{"formula": "CeHf7O16", "space_group": "P-1", "property": "refractive index and optical absorption", "method": {"name": "r²SCAN by independent particles, moved to HSE06's gap, without excitons, local fields, phonons or spin–orbit coupling", "program": "dft", "known_error": "In our tests on 54 crystals with direct gaps over 1.2 eV, it missed the refractive index measured below the gap by 3% on average, while Abbe numbers were about a quarter too high, and absorption near the edge was often only half the measured."}, "notes": ["r²SCAN misplaces the f levels of Ce, so the transitions from or to them are unreliable.", "The onsets share the error of HSE06's gap. In our three tests on gaps that end in an empty f level, HSE06 without spin–orbit coupling lay 0 to 1.1 eV above the measured optical gap.", "Coordinates of k are in the reciprocal axes of the conventional cell.", "The remaining notes are on the crystal's structure and ground state.", "The gap in r²SCAN is typically 20 to 30% too narrow, by our tests."], "caution": "Some of these results are doubtful; see the notes after them.", "structure": {"cell": {"a": 8.584, "b": 8.612, "c": 9.554, "alpha": 110.58, "beta": 107.66, "gamma": 105.43}, "sites": [["Ce", "2i", 0.1283, 0.1184, 0.2786], ["Hf", "2i", 0.1264, 0.6138, 0.7828], ["Hf", "2i", 0.1665, 0.9082, 0.5343], ["Hf", "2i", 0.1692, 0.4147, 0.0368], ["Hf", "2i", 0.3324, 0.5979, 0.4696], ["Hf", "2i", 0.3392, 0.0962, 0.9654], ["Hf", "2i", 0.3753, 0.3843, 0.7178], ["Hf", "2i", 0.3787, 0.8784, 0.215], ["O", "2i", 0.086, 0.6326, 0.3987], ["O", "2i", 0.0994, 0.1407, 0.9066], ["O", "2i", 0.1112, 0.6467, 0.0144], ["O", "2i", 0.1116, 0.1478, 0.5237], ["O", "2i", 0.1328, 0.3654, 0.2395], ["O", "2i", 0.1457, 0.8486, 0.7405], ["O", "2i", 0.2375, 0.4476, 0.8582], ["O", "2i", 0.2383, 0.9346, 0.356], ["O", "2i", 0.2625, 0.5519, 0.6414], ["O", "2i", 0.275, 0.0464, 0.137], ["O", "2i", 0.3675, 0.1541, 0.7632], ["O", "2i", 0.3691, 0.6546, 0.2631], ["O", "2i", 0.3919, 0.8456, 0.9838], ["O", "2i", 0.3981, 0.3623, 0.4954], ["O", "2i", 0.4131, 0.8728, 0.6079], ["O", "2i", 0.4131, 0.3733, 0.1085]], "relaxed_in": "r²SCAN", "starting_structure": "an ordered model of a disordered alloy, made by putting other elements into a structure from the Materials Project or the Crystallography Open Database and relaxing it with the learned potential PET-OMat"}, "values": {"refractive_index_at_long_wavelengths": 2.08, "electronic_permittivity": 4.32, "refractive_index_at_589_nm": 2.12, "refractive_index_at_589_nm_by_polarisation": {"at 38° from c": 2.08, "at 39° from a": 2.13, "at 37° from b": 2.15}, "birefringence_at_long_wavelengths": 0.065, "birefringence_at_589_nm": 0.07, "abbe_number": 36, "onset_of_direct_absorption_at_1_per_μm_eV": 4.0, "onset_above_band_gap_eV": 0.17, "onset_of_direct_absorption_at_10_per_μm_eV": 4.45, "direct_absorption_at_589_nm_per_μm": 0, "efficiency_of_an_ideal_solar_cell_0.5_μm_thick_by_direct_absorption_percent": 0.0}, "ground_state": {"method": "r²SCAN", "program": "dft", "energy_above_hull_meV_per_atom": 33, "magnetic_order": "none"}, "notes_on_the_results": {"notes": ["Every transition is moved up by 1.54 eV, which makes the least direct gap 3.86 eV, as in HSE06. The band gap in HSE06 is 3.83 eV, and without phonons nothing is absorbed between the two.", "The transition across r²SCAN's least direct gap, at a point near k = (0.45, −0.45, 0.32), is forbidden or nearly so: its Kane energy 2|p|²/m is under 0.01 eV. No transition at that point up to 3.0 eV higher has a mean Kane energy of 1 eV.", "Some polarisation reaches 1 per μm at 3.99 eV, and at 4.11 eV all of them do, a spread of 0.12 eV. The first polarisation lies at 12° from b and the last at 34° from c, 84° apart.", "Up to 11 eV, the mean ε₂, smoothed, has a peak of 1.4 at 4.7 eV.", "Spin–orbit coupling, which is left out, narrows the band gap by 0.09 eV, and may move the onsets by as much."]}, "run_times": {"this_property": ["HSE06 single point with band energies (48 atoms, 3×3×3 k-mesh, bands at 12 k-points): 21 min on 32 vCPUs (AMD EPYC).", "r²SCAN single point with independent-particle optics, 2 runs (48 atoms, 36 k-points): 65 s (1 k-point for the optics, 159 empty bands) and 39 min (223 empty bands) on 16 vCPUs (AMD EPYC).", "Together these used 22 vCPU-hours."]}}